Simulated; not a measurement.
{"series": "Knocking Cu off bare Cu(100), from atom 64", "what_changes": "the kick's angle from the normal, at one azimuth", "about": "These values are gathered from the members' own records, and the series may have further members that aren't given here. A pair of members is compared in the methods that have both. The methods disagree on it if two put it in opposite orders, each by more than any stated margin, and it's otherwise too close to tell if one is within that margin. Signs are counted likewise. A percentage is null where the mean size is within the margin. Agreement between methods doesn't show that they're right.", "quantities": [{"quantity": "the least kick that takes it off, in eV", "methods_and_checks": ["Molecular dynamics in r²SCAN in VASP, on few k-points, with each threshold found to within 3%. Where surfaces are compared, each has one site, chosen for its few bonds to the host, and beside a foreign atom if any is. It needn't be the easiest site. A group's atoms all get the same velocity, and the threshold for a recoil of just one of them could be quite different. A sample was searched again in other functionals. Three thresholds in r²SCAN were checked against electron-beam damage. A threshold's largest part is the energy to free an atom, which was checked by 24 elements' cohesive energies, without zero-point or spin–orbit terms. In r²SCAN those are a mean of 0.36 eV (6%) off, and the differences between elements 0.51 eV (25%), of which 94% have the right sign. The three thresholds meet the marks that were set beforehand, but those differences miss theirs, of 20%, so a comparison between elemental solids is rough."], "members": [{"member": "0°", "note": "Its own record lists doubts.", "r²SCAN": 5.05}, {"member": "25°", "note": "After a weaker kick it comes back while moving fast sideways, and might then bounce off. Its own record lists doubts.", "r²SCAN": 6.62}, {"member": "50°", "note": "It probably has to squeeze past another atom. After a weaker kick it comes back while moving fast sideways, and might then bounce off. Its own record lists doubts.", "r²SCAN": 8.77}]}, {"quantity": "the frozen removal energy, in eV", "methods_and_checks": ["In VASP, on few k-points. The energy to take the kicked atoms far away with every atom frozen, theirs and the slab's, as single points on the r²SCAN structure. The slab and the free atoms are each neutral, and each the lowest that a few starting spins led to. The other methods start from r²SCAN's electronic states, and only rVV10 has long-range dispersion. Nothing relaxes, so it's more than a desorption energy. It can't be measured."], "members": [{"member": "0°", "note": "Its own record lists doubts.", "r²SCAN": 4.54, "r²SCAN+rVV10": 4.8, "PBEsol": 4.76, "RPBE": 3.43}, {"member": "25°", "note": "Its own record lists doubts.", "r²SCAN": 4.54, "r²SCAN+rVV10": 4.8, "PBEsol": 4.76, "RPBE": 3.43}, {"member": "50°", "note": "Its own record lists doubts.", "r²SCAN": 4.54, "r²SCAN+rVV10": 4.8, "PBEsol": 4.76, "RPBE": 3.43}], "agreement": {"margin": 0.1, "all methods": {"on_each_member's_sign": {"agree": 3, "disagree": 0}, "on_each_pair's_order": {"agree": 0, "disagree": 0, "too_close_to_tell": 3}}, "r²SCAN+rVV10 against r²SCAN": {"on_each_member's_sign": {"agree": 3, "disagree": 0}, "on_each_pair's_order": {"agree": 0, "disagree": 0, "too_close_to_tell": 3}, "mean_difference": 0.26, "mean_absolute_difference_as_percent_of_the_mean_size": 5.7, "mean_absolute_difference_in_changes_between_members_as_percent_of_their_mean_size": null}, "PBEsol against r²SCAN": {"on_each_member's_sign": {"agree": 3, "disagree": 0}, "on_each_pair's_order": {"agree": 0, "disagree": 0, "too_close_to_tell": 3}, "mean_difference": 0.22, "mean_absolute_difference_as_percent_of_the_mean_size": 4.8, "mean_absolute_difference_in_changes_between_members_as_percent_of_their_mean_size": null}, "RPBE against r²SCAN": {"on_each_member's_sign": {"agree": 3, "disagree": 0}, "on_each_pair's_order": {"agree": 0, "disagree": 0, "too_close_to_tell": 3}, "mean_difference": -1.11, "mean_absolute_difference_as_percent_of_the_mean_size": 24.4, "mean_absolute_difference_in_changes_between_members_as_percent_of_their_mean_size": null}}}]}